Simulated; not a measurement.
{"material": "amorphous SiO₂/largely crystalline HfO₂ with an oxide layer of 50% Dy and 50% Ga", "family": "dipole layers between amorphous silica and largely crystalline hafnia", "design": {"dopant": "Ga", "codopant": "Dy", "share": 50}, "added_cations_1e14_per_cm2": {"Dy": 3.63, "Ga": 3.63}, "method": "Learned potentials made this structure. NEP89 quenched the two films, and PET-MAD relaxed them, and then, with every mass set to 25 u, melted the middle of the stack at 5000 K, held it at 3200 K for 4.5 ps, cooled it to 1400 K in 9 ps and then to 100 K, and relaxed it. r²SCAN in our DFT code at 500 eV (PAW, Γ point, dipole correction) then relaxed it for up to 12 steps, towards 0.12 eV/Å. Atoms tagged 0 stayed where the potentials put them, and those tagged 2 moved as one body. The undoped stacks' and crystalline oxides' values were calculated beforehand in our DFT code, with the same PAW files. A threshold shift is the vacuum step of a blank, which is the same stack with a layer of HfO₂, less this stack's. The learned potential is poor for open 4f shells, so it melted Y in place of Dy, and only the DFT relaxation tells the two apart. There Dy is trivalent, with its 4f electrons held in the core, so their levels are left out of the gap.", "check_against_measurements": "This method missed its check: for six elements, differences between mean shifts were 0.32 V off, where 0.25 was allowed and predicting no change gives 0.44. That supports a large change's direction, and not its size. The other quantities are unchecked. Measured with Dy alone, in other stacks: about −0.25 V from a 1 nm cap, of which an unknown share reached the interface (Van Elshocht et al., Journal of Vacuum Science and Technology B 27, 209, 2009). No measured shift was compared for Ga.", "limits": "There is no silicon channel, gate metal or fixed charge, and the layer was put at the interface by hand. The potentials have no explicit long-range electrostatics. PET-MAD's energies favour large dipoles more than r²SCAN's do, so it probably exaggerates differences between layers. The slab's free faces can set its gap. The melt's height is fixed by an assumed volume for each oxide, which the added thickness mostly repeats.", "note": "This is one small glass. Its step scatters from glass to glass by 0.6 to 1.2 V, depending on the layer, so only the mean of many is a prediction. A state's shares are as our DFT code divides it among the atoms, and another division would give other shares.", "caution": "Some of these results are doubtful; see the notes after them.", "zero_of_the_shifts": "The blank only adds HfO₂ to HfO₂, which should shift nothing, yet its vacuum step lies 0.26 ± 0.05 V from that of the stack with no layer, for an unknown cause. So the zero of these shifts is unsure by about that much, and those from the blank were mostly more negative than the measured ones. This layer's mean shift is negative from the blank and positive from the stack with no layer, so the calculation doesn't show which way it moves a threshold.", "threshold_shift_of_all_cells_V": {"mean": -0.204, "standard_error": 0.069, "cells": 127, "mean_from_the_stack_with_no_layer": 0.061}, "r2SCAN": {"vacuum_step_hafnia_less_silica_eV": -2.073, "slab_gap_eV": 3.832, "highest_filled_state_shares": {"O": 0.96, "Si": 0.02, "Hf": 0.0, "Dy": 0.01, "Ga": 0.01}, "lowest_empty_state_shares": {"O": 0.4, "Si": 0.0, "Hf": 0.59, "Dy": 0.01, "Ga": 0.0}, "threshold_shift_V": 0.446, "largest_force_left_eV_per_angstrom": 0.094, "dopants": {"Dy": {"effective_coordination_number": 5.45, "oxygen_bond_angstrom": 2.241, "share_of_its_oxygens_on_Si": 0.24, "share_of_its_oxygens_on_Hf": 0.81}, "Ga": {"effective_coordination_number": 4.53, "oxygen_bond_angstrom": 1.885, "share_of_its_oxygens_on_Si": 0.44, "share_of_its_oxygens_on_Hf": 0.72}}, "Si_O_Si_bridges": 42, "oxygens_on_one_Si": 12, "O_O_bonds": 0}, "structure_from_the_learned_potentials": {"cell_angstrom": [10.5, 10.5, 29.0], "elements": "O O O Si O Si Si Si O O O O O O Si O Si Si O O O O O O Si O Si O O Si Si Si O Si O O O Si Si O O O O O O O O Si O O O Si O Si O O O O O O Si O Si O Si O Si O Si O Si O O O O O O O Hf O O O O O O Hf Hf Hf O Hf O Hf O O Hf O O O O O O O O O O Hf O O Hf O O O O Hf O Hf Hf O O O O Hf O Hf O O Hf O O O Hf Hf O O Hf Hf Hf Hf O Hf Hf O O Hf O O O Dy Ga O Dy Ga Ga O O Dy O Dy Ga O O O O O", "tags": "10100011111111100111100011000101010111110011101110101110000000100111000011211211212212221111122212121121122211221111222221211221111121222221222111111111111111111111", "positions_angstrom": [[5.794, 7.514, 11.569], [4.009, 0.845, 5.931], [9.051, 2.192, 14.568], [4.506, 9.771, 6.046], [3.148, 3.468, 6.399], [2.521, 4.906, 6.995], [3.148, 4.751, 9.927], [8.97, 2.999, 9.395], [5.325, 9.683, 12.912], [0.28, 4.161, 12.718], [7.742, 1.667, 12.354], [9.839, 7.934, 13.113], [1.628, 4.627, 10.518], [8.0, 6.347, 12.374], [4.898, 9.096, 14.378], [4.399, 2.02, 8.291], [7.486, 9.611, 6.238], [4.378, 1.953, 9.911], [3.425, 0.939, 13.067], [3.427, 0.751, 10.382], [7.709, 9.072, 12.052], [7.993, 0.663, 6.096], [10.472, 0.589, 6.481], [8.596, 8.468, 5.823], [6.154, 9.1, 11.641], [5.761, 5.912, 14.091], [9.773, 7.464, 6.379], [3.448, 8.718, 5.335], [9.188, 4.302, 8.509], [2.546, 0.763, 11.748], [3.411, 1.947, 6.994], [7.076, 5.324, 13.364], [0.634, 7.739, 5.49], [8.727, 1.018, 13.435], [2.069, 1.305, 7.652], [1.813, 9.811, 11.727], [3.662, 8.35, 10.486], [8.692, 7.787, 11.949], [0.846, 3.434, 11.335], [7.652, 3.293, 10.222], [2.666, 6.396, 6.287], [0.243, 10.16, 8.876], [9.317, 8.059, 10.44], [3.741, 3.347, 10.336], [1.635, 2.104, 11.708], [9.349, 5.873, 6.306], [5.977, 9.704, 10.104], [2.188, 8.327, 11.164], [1.296, 7.959, 9.871], [8.902, 1.745, 8.375], [5.696, 1.888, 10.837], [9.834, 4.478, 7.02], [4.115, 5.787, 10.664], [6.87, 2.76, 11.515], [10.16, 2.847, 10.441], [1.863, 9.152, 7.175], [10.144, 7.732, 7.956], [6.03, 9.548, 5.465], [9.42, 3.087, 6.215], [0.948, 4.583, 7.169], [9.185, 1.55, 6.774], [3.348, 5.159, 8.352], [4.783, 7.195, 10.369], [7.209, 9.273, 7.8], [2.166, 7.961, 6.061], [6.158, 8.586, 15.231], [10.426, 8.55, 9.319], [6.536, 4.04, 12.434], [1.078, 0.036, 7.537], [4.611, 9.432, 7.644], [5.838, 8.989, 8.598], [5.655, 7.423, 8.987], [1.513, 3.283, 17.683], [1.635, 2.543, 14.654], [1.958, 4.468, 23.612], [3.668, 2.034, 16.066], [8.179, 10.292, 14.337], [4.396, 0.958, 23.662], [10.124, 9.392, 14.51], [5.912, 6.281, 18.127], [1.993, 2.721, 21.656], [6.547, 1.029, 16.085], [1.956, 0.968, 23.609], [7.209, 7.962, 23.613], [1.425, 10.249, 15.075], [5.834, 4.462, 22.139], [0.586, 4.464, 22.137], [8.502, 6.211, 23.237], [3.95, 2.413, 18.712], [10.325, 4.498, 17.723], [8.748, 0.653, 19.298], [4.917, 8.135, 18.238], [8.507, 8.119, 19.414], [4.399, 4.46, 23.663], [5.834, 0.96, 22.14], [9.647, 0.963, 23.665], [4.066, 10.114, 15.444], [1.995, 9.712, 21.655], [1.426, 0.972, 19.846], [9.65, 4.462, 23.663], [0.721, 4.424, 19.91], [3.358, 7.799, 19.514], [9.966, 2.715, 21.847], [0.818, 7.994, 19.998], [8.87, 3.166, 17.604], [8.5, 9.71, 23.238], [9.97, 9.716, 21.849], [4.717, 2.71, 21.85], [7.409, 9.836, 19.585], [6.173, 2.856, 17.745], [7.244, 6.213, 21.654], [9.968, 6.213, 21.844], [6.028, 8.004, 20.028], [4.979, 4.358, 18.402], [1.368, 9.156, 17.688], [2.518, 3.798, 15.96], [8.499, 2.712, 23.24], [4.719, 9.709, 21.847], [7.245, 9.707, 21.656], [7.209, 4.464, 23.61], [1.958, 7.961, 23.606], [4.928, 1.082, 17.362], [1.995, 6.209, 21.651], [2.021, 6.268, 19.569], [0.281, 4.537, 15.693], [4.719, 6.21, 21.847], [0.583, 0.966, 22.14], [6.109, 0.918, 19.973], [3.824, 10.027, 18.275], [4.317, 4.69, 16.53], [2.164, 9.596, 19.459], [2.201, 2.824, 19.53], [9.65, 7.961, 23.659], [8.887, 5.825, 18.32], [0.586, 7.962, 22.135], [5.837, 7.96, 22.14], [3.25, 6.21, 23.235], [3.249, 2.712, 23.238], [4.399, 7.96, 23.663], [7.37, 6.402, 19.53], [3.25, 9.709, 23.237], [7.242, 2.711, 21.657], [7.206, 0.961, 23.61], [2.42, 8.695, 15.984], [3.734, 7.942, 14.323], [3.808, 7.362, 16.76], [0.801, 7.756, 15.329], [0.9, 6.221, 13.701], [4.302, 6.224, 15.121], [8.02, 4.693, 14.522], [7.656, 2.487, 19.437], [10.485, 3.268, 14.332], [2.761, 1.016, 14.715], [6.391, 4.501, 19.956], [1.971, 7.209, 12.265], [10.032, 7.889, 17.889], [6.368, 9.58, 17.794], [7.492, 3.079, 15.914], [7.309, 9.805, 15.974], [2.701, 5.351, 14.668], [1.051, 6.203, 17.844], [3.352, 4.743, 19.535], [9.027, 9.067, 16.302], [10.144, 0.39, 13.061]]}, "structure_after_r2SCAN": {"cell_angstrom": [10.5, 10.5, 29.0], "elements": "O O O Si O Si Si Si O O O O O O Si O Si Si O O O O O O Si O Si O O Si Si Si O Si O O O Si Si O O O O O O O O Si O O O Si O Si O O O O O O Si O Si O Si O Si O Si O Si O O O O O O O Hf O O O O O O Hf Hf Hf O Hf O Hf O O Hf O O O O O O O O O O Hf O O Hf O O O O Hf O Hf Hf O O O O Hf O Hf O O Hf O O O Hf Hf O O Hf Hf Hf Hf O Hf Hf O O Hf O O O Dy Ga O Dy Ga Ga O O Dy O Dy Ga O O O O O", "tags": "10100011111111100111100011000101010111110011101110101110000000100111000011211211212212221111122212121121122211221111222221211221111121222221222111111111111111111111", "positions_angstrom": [[5.821, 7.609, 11.582], [4.009, 0.845, 5.931], [9.306, 2.313, 14.489], [4.506, 9.771, 6.046], [3.148, 3.468, 6.399], [2.521, 4.906, 6.995], [3.179, 4.79, 9.919], [8.935, 3.008, 9.385], [5.548, 9.88, 12.876], [0.418, 4.275, 12.67], [7.831, 1.832, 12.324], [9.916, 8.021, 13.089], [1.63, 4.634, 10.404], [8.102, 6.413, 12.225], [5.137, 9.313, 14.336], [4.399, 2.02, 8.291], [7.486, 9.611, 6.238], [4.398, 1.991, 9.91], [3.517, 1.023, 12.94], [3.408, 0.8, 10.313], [7.816, 9.134, 11.973], [7.993, 0.663, 6.096], [10.472, 0.589, 6.481], [8.596, 8.468, 5.823], [6.257, 9.179, 11.593], [5.968, 6.114, 14.008], [9.773, 7.464, 6.379], [3.448, 8.718, 5.335], [9.188, 4.302, 8.509], [2.555, 0.823, 11.688], [3.411, 1.947, 6.994], [7.207, 5.437, 13.246], [0.634, 7.739, 5.49], [8.886, 1.188, 13.325], [2.069, 1.305, 7.652], [1.827, 9.866, 11.697], [3.72, 8.443, 10.478], [8.796, 7.855, 11.895], [0.853, 3.495, 11.274], [7.556, 3.303, 10.113], [2.666, 6.396, 6.287], [0.243, 10.16, 8.876], [9.417, 8.076, 10.412], [3.824, 3.413, 10.346], [1.646, 2.166, 11.642], [9.349, 5.873, 6.306], [6.021, 9.753, 10.067], [2.242, 8.394, 11.129], [1.378, 7.982, 9.83], [8.902, 1.745, 8.375], [5.683, 1.9, 10.899], [9.834, 4.478, 7.02], [4.09, 5.864, 10.68], [6.864, 2.836, 11.478], [10.066, 2.919, 10.513], [1.863, 9.152, 7.175], [10.144, 7.732, 7.956], [6.03, 9.548, 5.465], [9.42, 3.087, 6.215], [0.948, 4.583, 7.169], [9.185, 1.55, 6.774], [3.348, 5.159, 8.352], [4.805, 7.252, 10.389], [7.209, 9.273, 7.8], [2.166, 7.961, 6.061], [6.36, 8.825, 15.266], [10.492, 8.556, 9.288], [6.59, 4.15, 12.378], [1.078, 0.036, 7.537], [4.611, 9.432, 7.644], [5.838, 8.989, 8.598], [5.655, 7.423, 8.987], [1.856, 3.61, 17.559], [1.914, 2.733, 14.607], [2.44, 4.858, 23.467], [4.012, 2.291, 15.911], [8.357, 10.433, 14.193], [4.879, 1.349, 23.517], [10.322, 9.575, 14.357], [6.292, 6.636, 17.968], [2.476, 3.111, 21.51], [6.837, 1.336, 15.92], [2.439, 1.358, 23.464], [7.692, 8.352, 23.468], [1.639, 10.422, 14.919], [6.317, 4.852, 21.994], [1.069, 4.854, 21.992], [8.985, 6.601, 23.092], [4.317, 2.783, 18.566], [10.685, 4.849, 17.588], [9.147, 1.014, 19.101], [5.28, 8.48, 18.058], [8.901, 8.487, 19.271], [4.882, 4.851, 23.518], [6.317, 1.35, 21.995], [10.13, 1.354, 23.52], [4.276, 10.332, 15.363], [2.478, 10.102, 21.51], [1.816, 1.348, 19.738], [10.133, 4.853, 23.517], [1.138, 4.81, 19.783], [3.762, 8.167, 19.372], [10.448, 3.105, 21.702], [1.232, 8.356, 19.854], [9.24, 3.516, 17.5], [8.983, 10.1, 23.093], [10.453, 10.106, 21.704], [5.2, 3.1, 21.704], [7.818, 10.206, 19.428], [6.551, 3.179, 17.652], [7.727, 6.603, 21.508], [10.451, 6.603, 21.698], [6.428, 8.379, 19.866], [5.366, 4.717, 18.266], [1.774, 9.486, 17.547], [2.849, 4.023, 15.838], [8.982, 3.102, 23.094], [5.202, 10.1, 21.702], [7.728, 10.097, 21.511], [7.692, 4.855, 23.464], [2.441, 8.351, 23.461], [5.285, 1.428, 17.257], [2.478, 6.599, 21.505], [2.423, 6.644, 19.406], [0.506, 4.747, 15.561], [5.202, 6.6, 21.701], [1.066, 1.356, 21.994], [6.545, 1.299, 19.857], [4.243, 10.413, 18.235], [4.64, 4.955, 16.41], [2.569, 9.968, 19.307], [2.587, 3.201, 19.393], [10.133, 8.351, 23.514], [9.269, 6.198, 18.173], [1.069, 8.352, 21.989], [6.32, 8.35, 21.994], [3.733, 6.6, 23.09], [3.732, 3.102, 23.093], [4.882, 8.35, 23.518], [7.755, 6.778, 19.372], [3.733, 10.099, 23.092], [7.725, 3.101, 21.512], [7.689, 1.351, 23.464], [2.63, 8.861, 15.802], [3.987, 8.149, 14.228], [4.072, 7.634, 16.692], [0.958, 7.948, 15.258], [0.968, 6.33, 13.686], [4.533, 6.452, 15.035], [8.218, 4.856, 14.368], [8.066, 2.854, 19.307], [10.75, 3.376, 14.27], [3.019, 1.201, 14.634], [6.796, 4.883, 19.818], [2.063, 7.301, 12.26], [10.408, 8.237, 17.743], [6.727, 9.964, 17.67], [7.846, 3.327, 15.827], [7.58, 10.083, 15.874], [2.895, 5.62, 14.621], [1.434, 6.542, 17.687], [3.753, 5.112, 19.393], [9.318, 9.383, 16.199], [10.282, 0.546, 12.898]]}, "notes_on_the_results": {"known_limit": "Where our DFT code holds a lanthanide's 4f shell in the core, it uses pslibrary's PAW files with an added f projector. That projector was set by agreement with VASP, so a repeat in VASP isn't wholly independent. "}, "run_times": ["melt and quench of 2 cells with the learned potential PET-MAD, 64 runs (164 atoms): 2,379 to 7,115 s each on 4 vCPUs (AMD EPYC, Intel Xeon).", "r²SCAN relaxation in our DFT code, 128 runs (164 atoms): 133 to 1,207 s each on 16 vCPUs (AMD EPYC, Intel Xeon).", "HSE06 single point in our DFT code, 4 runs (164 atoms): 446 to 975 s each on 16 vCPUs (AMD EPYC, Intel Xeon)."]}